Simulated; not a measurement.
{"title": "A matched pair for the selective deposition of Ru: Ru(tmm)(CO)₃, with EtI as the inhibitor, on TiN(100) and on SiO₂", "precursor": "Ru(tmm)(CO)₃ [tricarbonyl(trimethylenemethane)ruthenium]", "inhibitor": "EtI [iodoethane]", "co-reactant": "H₂ [hydrogen]", "series": ["Selective deposition: each precursor, after EtI [iodoethane], on two surfaces. The first is bare TiN(100), and the second is amorphous SiO₂ with 4.1 OH per nm²", "Selective deposition: Ru(tmm)(CO)₃ [tricarbonyl(trimethylenemethane)ruthenium], after each inhibitor, on two surfaces. The first is bare TiN(100), and the second is amorphous SiO₂ with 4.1 OH per nm²"], "method": "Plane-wave PAW DFT, on periodic slabs. Learned potentials quenched any glass and proposed the poses and paths, and r²SCAN+rVV10 refined the lowest, so it gives the structures, bond lengths and charges. The other functionals' energies are single points on those structures, with hybrids only where the slab has a gap. A lower pose or path may exist, and only a few sorts of first reaction were searched. On a layer those were up to three sorts at what is left of the surface, and one attack on the inhibitor.", "known_errors": "Such calculations failed our test of whether they predict a measured selectivity. A kinetic rule, which we fixed beforehand, turned their energies into a call of growth on one surface, on the other, or with no selectivity. It was right for 22 of 50 published cases (44%), where always saying “no selectivity” is right for 25. Of the 25 selective cases it got 6 and had 3 backwards, and it called 9 of the other 25 selective. Where all the functionals agreed it was right for 19 of 38. On 24 further cases it got 11, as does that same guess. This tests the slabs, the energies and that rule together, and says nothing of any one energy's accuracy. The simpler comparisons of rates that are given here weren't tested themselves, and neither they nor the methods' agreement should be read as a forecast of whether or where a film grows. Each surface is one small, ideal patch, which is taken to stay as it is. A rate is that of the most reactive site that was found, however scarce, so a face with few such sites can seem as reactive as one with many. Steps, grain boundaries, dirt, later reactions, the precursor's decomposition in the gas and the growth of nuclei are left out, so a ratio of first steps' rates isn't a film's selectivity. This method's transition states missed our check against measurements: r²SCAN+rVV10 put 18 of 19, mostly of small molecules on silicon and metals, lower against the gas than experiments do, and was off by 0.38 eV on average (76% of their mean size, or 3.7 decades in a rate at 250 °C), and rev-vdW-DF2 by 0.30 eV (59%). A second check judged r²SCAN+rVV10's mean errors by pass marks that we fixed beforehand. Its measurements are mostly of small molecules, and its desorptions mostly of weakly bound ones, near 200 K. The 55 free-energy barriers to desorption from metals were 22% off, mostly too high, which passes, but is no better than guessing one value for all (rev-vdW-DF2 was 30% off, mostly too low, and misses). Without Au and Ag r²SCAN+rVV10's error is 32%, which would miss. The 31 on bare oxides and graphite were 18% off, which passes (rev-vdW-DF2 was 29% off, and misses). The 20 prefactors of desorption were 1.5 decades off, mostly too high, which only just passes, but is no better than guessing one value for all. The 16 free-energy barriers to a first reaction on metals were 26% off, mostly too low, which misses (rev-vdW-DF2 was 26% off, mostly too low, and misses). The 14 free-energy barriers to a layer's decomposition on metals were 51% off, mostly too high, which misses, and is no better than guessing one value for all (rev-vdW-DF2 was 50% off, and misses). The worst was four times too high, in a perfect layer that left its fragments no free site, and 3 more layers gave no value. The 10 chances that a precursor reacts at a collision were 4.2 decades off, too high in 8, which misses, and is no better than guessing one value for all (rev-vdW-DF2 was 4.0 decades off, too high in 8, and misses). About half of those references are our estimates from the dose that saturates a face, whereas the calculation is for its best site. The 12 chances that H₂ or CH₄ reacts at a collision with a metal were 1.6 decades off, too high in 12, which passes (rev-vdW-DF2 was 1.0 decades off, too high in 10, and passes). The 43 full layers' densities were 27% off, which misses. On metals the outcome was right for 42 of 43 molecules that react on heating, and 18 of 27 that leave whole, which misses. Another 5 of its slowest cases hadn't ended. No rate was checked for a precursor of Mo, Ru or Hf, on a native oxide, or for any precursor on a layer. The SiO₂ slab isn't in its lowest form. The values here count from the slab as it was prepared, unless they say otherwise.", "definitions": "Energies are electronic ones, in eV, with no zero-point term. A binding energy, a top and a reaction energy count from the surface and the molecule apart, and are negative where they lie lower. A reaction's top is its highest saddle, or what stands in for one, and its products may lie higher still. Its barrier is that top above the whole molecule's bound state, as it's given. No barrier was searched between that state and the gas or a path's start, so the desorption barrier is taken as the binding's size. A reaction's values are those of the site where its path was followed, and its product may lie lower at another. A table of the fastest reaction's rates takes each method's own fastest at each temperature. But on a layer each reaction's way in from the gas was followed too, and gives the top where it's the harder step. A layer's loss counts from the intact layer, with any co-reactant apart. It's that of one of the better-held molecules, so a weaker one may go sooner, and the last ones later. A method that has no value for it is given r²SCAN+rVV10's in the fates. Those and the uptakes are a freshly dosed layer's, before any co-reactant. A star marks what is bound to the surface, and ·H a molecule or ligand that has taken up a hydrogen.", "rates": {"about": "Rates are by transition-state theory, from each named method's energies on r²SCAN+rVV10's structures, with a value for each temperature. The spread is the range of the methods' logarithms. rev-vdW-DF2 and optB88-vdW are close kin, so their agreement shows little. Gases are ideal, with their translation, rigid rotation, symmetry number and spin. Calculated vibrations are r²SCAN+rVV10's harmonic ones, of the whole molecule and of the surface's light atoms that it engages. A small imaginary one counts as real, and any under 50 cm⁻¹ is raised to that. Estimated vibrations come from a rule of ours, which turns a gas's rigid motions into soft vibrations and is fitted to calculated ones, so their prefactors are only typical ones. On 919 calculated states, most of them outside that fit, it misses the free energy's thermal part by 12% on average (about 13-fold in a rate at 280 °C), and by far more with bulky ligands, so it's shifted to match a like calculated state where there is one. For a bulky precursor that is bonded or reacting on an insulator's layer, that shift instead comes from fits of ours to how tightly its structure is held, made on about 4,000 calculated states. With each face left out in turn, they miss those states' thermal part by 5% on average (about threefold in a rate at 250 °C). They're less sure in the most crowded states, and at a top that is no saddle. On a conductor's layer the same fits are used, and are less sure, since they were made on insulators. They're corrected there by half of their mean miss on the clean face, for that precursor or else for others. Every site is taken to cover 0.2 nm², to match the calculated one, to ignore its neighbours and to trap each molecule that strikes it while it's empty. Desorption follows from that by detailed balance. “At once” marks a constant over kT/h, about 10¹³ s⁻¹, where this theory fails and no spread is given. A reaction's rate is how fast an unreacted site is converted for good, if that were its only reaction. A product can fall back until its by-product leaves, or until a further step uses it up, which is assumed to take a second. Only the time that a site spends unreacted is counted, so a rate can exceed that step's. A reaction with no barrier, whose product lies below the bound molecule, is taken straight from the gas, with no wait as that molecule, so its rate is an upper limit. A layer's group that leaves as a molecule counts as lost only once it's in the gas. The rate includes the wait for a molecule, so it can't exceed the collisions, and methods that all reach that limit may still differ on the barrier. Tunnelling, other conformers and a weakly bound molecule's free gliding are left out, so the spread isn't the whole error. These are single steps on an ideal face, and not rates of growth.", "celsius": [150, 250, 350], "pressures_Pa": {"precursor": 10, "inhibitor": 100, "co-reactant": 100}}, "surfaces": {"TiN(100)": {"is": "bare TiN(100)", "work_function_eV": {"r²SCAN+rVV10": 2.79}}, "SiO₂": {"is": "amorphous SiO₂ with 4.1 OH per nm²", "note": "This is one patch of 1.5 nm² of one glass, whose sites differ from each other and from other patches'. It has strained small rings, and hollows about 5 Å deep.", "its_form_here": "These are the values of another form of the surface, 0.02 eV below the prepared one in r²SCAN+rVV10, to which it relaxed once a molecule was taken off.", "slab's_band_edges_from_the_vacuum_eV": {"r²SCAN+rVV10": {"highest_filled": -7.92, "lowest_empty": -1.73}, "HSE06-D3(BJ)": {"highest_filled": -8.86, "lowest_empty": -1.55}}}}, "precursor_on_the_clean_surfaces": {"TiN(100)": {"cell": "1.16 nm², 104 atoms before the gas, 3×3 k-points and 540 eV", "whole_molecule": {"held_by": "2 bonds between its C and the face's Ti and 3 bonds between its O and the face's Ti", "shortest_distances_Å": {"its C to the face's Ti": 2.13, "its O to the face's Ti": 2.13}, "its_most_stretched_bond": "C–O, by 8%", "bader_charge_of_the_bound_molecule_e": -1.15, "binding_energy_eV": {"r²SCAN+rVV10": -1.53, "rev-vdW-DF2": -1.04, "optB88-vdW": -1.26, "spread": "0.49 eV (32%)"}, "vibrations": "calculated", "desorption": {"log10_prefactor_per_second_at_250_C": 19.3, "log10_rate_constant_per_second": {"r²SCAN+rVV10": [1.7, 5.1, 7.4], "rev-vdW-DF2": [7.6, 9.9, 11.4], "optB88-vdW": [5.0, 7.8, 9.6], "spread": [5.9, 4.8, 4.0]}}}, "fastest_reaction_by_r²SCAN+rVV10_at_250_C": {"equation": "Ru(tmm)(CO)₃ → Ru(tmm)(CO)₂* + CO*", "doubts": ["Some of these results are doubtful; see the notes after them."], "sort": "scission of its Ru–CO bond", "lengths_at_its_top_Å": {"Ru–C, parting": 2.74}, "bader_charge_of_the_gas's_atoms_at_its_end_e": -1.15, "barrier_eV": {"r²SCAN+rVV10": 0.76, "rev-vdW-DF2": 0.74, "optB88-vdW": 0.69, "spread": "0.07 eV (9%)"}, "top_eV": {"r²SCAN+rVV10": -0.77, "rev-vdW-DF2": -0.3, "optB88-vdW": -0.57, "spread": "0.47 eV (61%)"}, "reaction_energy_eV": {"r²SCAN+rVV10": -1.75, "rev-vdW-DF2": -1.32, "optB88-vdW": -1.57, "spread": "0.43 eV (25%)"}, "vibrations": "calculated", "log10_prefactor_per_second_at_250_C": 13.1, "notes_on_the_results": {"doubts": ["By r²SCAN+rVV10 at 250 °C its product mostly falls back, so its rate rests on the assumed further step, and would be higher if that is quicker, as when its parts move apart on the metal or one of them desorbs.", "Its reaction energy is that of a lower form of the product, to which no way was calculated."]}}, "other_reactions": [{"equation": "Ru(tmm)(CO)₃ → RuC₇H₆O₃*, with new covalent bonds", "r²SCAN+rVV10": {"top_eV": -0.92, "reaction_energy_eV": -1.32}, "notes_on_the_results": {"doubts": ["At 250 °C its product mostly falls back."]}}, {"equation": "Ru(tmm)(CO)₃ → C₇H₅O₃Ru* + H*, by C–H scission, with the H going to the face's N", "r²SCAN+rVV10": {"top_eV": 0.39, "reaction_energy_eV": 0.11}, "notes_on_the_results": {"doubts": ["At 250 °C its product mostly falls back."]}}]}, "SiO₂": {"cell": "1.45 nm², 101 atoms before the gas, 1×1 k-points and 540 eV", "whole_molecule": {"held_by": "1 hydrogen bond between its O and the face's H", "shortest_distances_Å": {"its O to the face's H": 2.04}, "bader_charge_of_the_bound_molecule_e": 0.04, "binding_energy_eV": {"r²SCAN+rVV10": -0.86, "rev-vdW-DF2": -0.73, "optB88-vdW": -1.06, "HSE06-D3(BJ)": -0.93, "ωB97M-V": -0.89, "spread": "0.33 eV (38%)"}, "vibrations": "calculated", "desorption": {"log10_prefactor_per_second_at_250_C": 17.6, "log10_rate_constant_per_second": {"r²SCAN+rVV10": [8.8, 10.5, 11.6], "rev-vdW-DF2": [10.3, 11.7, 12.7], "optB88-vdW": [6.3, 8.5, 9.9], "HSE06-D3(BJ)": [7.9, 9.8, 11.0], "ωB97M-V": [8.4, 10.2, 11.4], "spread": [4.0, 3.2, 2.8]}}}, "fastest_reaction_by_r²SCAN+rVV10_at_250_C": {"equation": "O–H* + Ru(tmm)(CO)₃ → O–Ru(CO)₃(tmm·H)*", "doubts": ["Some of these results are doubtful; see the notes after them."], "sort": "addition of the face's O–H to its tmm ligand and its Ru", "lengths_at_its_top_Å": {"O–H, parting": 1.51, "H–C, forming": 1.3, "Ru–O, forming": 3.41}, "bader_charge_of_the_gas's_atoms_at_its_end_e": 0.73, "barrier_eV": {"r²SCAN+rVV10": 1.03, "rev-vdW-DF2": 0.96, "optB88-vdW": 0.96, "HSE06-D3(BJ)": 1.05, "ωB97M-V": 1.02, "spread": "0.09 eV (9%)"}, "top_eV": {"r²SCAN+rVV10": 0.17, "rev-vdW-DF2": 0.24, "optB88-vdW": -0.1, "HSE06-D3(BJ)": 0.12, "ωB97M-V": 0.13, "spread": "0.34 eV (200%)"}, "reaction_energy_eV": {"r²SCAN+rVV10": -1.23, "rev-vdW-DF2": -1.05, "optB88-vdW": -1.39, "HSE06-D3(BJ)": -1.19, "ωB97M-V": -1.33, "spread": "0.34 eV (28%)"}, "vibrations": "calculated", "log10_prefactor_per_second_at_250_C": 12.0, "notes_on_the_results": {"doubts": ["By r²SCAN+rVV10 at 250 °C its product mostly falls back, so its rate rests on the assumed further step, and would be higher if that is quicker.", "Its reaction energy is that of a lower form of the product, to which no way was calculated."]}}, "other_reactions": [{"equation": "Ru(tmm)(CO)₃ → Ru(tmm)(CO)₂* + CO", "doubts": ["Some of these results are doubtful; see the notes after them."], "r²SCAN+rVV10": {"top_eV": 1.03, "reaction_energy_with_the_by_product_in_the_gas_eV": 0.93}, "notes_on_the_results": {"doubts": ["Its saddle is very loose, or another motion's."]}}]}}, "inhibitor_on_the_clean_surfaces": {"TiN(100)": {"cell": "1.16 nm², 104 atoms before the gas, 3×3 k-points and 510 eV", "whole_molecule": {"held_by": "1 bond between its I and the face's Ti", "shortest_distances_Å": {"its I to the face's Ti": 3.06}, "bader_charge_of_the_bound_molecule_e": -0.04, "binding_energy_eV": {"r²SCAN+rVV10": -0.71, "rev-vdW-DF2": -0.6, "optB88-vdW": -0.7, "spread": "0.11 eV (15%)"}, "vibrations": "calculated", "desorption": {"log10_prefactor_per_second_at_250_C": 16.2, "log10_rate_constant_per_second": {"r²SCAN+rVV10": [8.9, 10.3, 11.2], "rev-vdW-DF2": [10.1, 11.3, 12.1], "optB88-vdW": [8.9, 10.3, 11.2], "spread": [1.2, 1.0, 0.9]}}}, "fastest_reaction_by_r²SCAN+rVV10_at_250_C": {"equation": "EtI → I* + C₂H₅*", "doubts": ["Some of these results are doubtful; see the notes after them."], "sort": "scission of its C–I bond", "bader_charge_of_the_gas's_atoms_at_its_end_e": -1.14, "reaction_energy_eV": {"r²SCAN+rVV10": -2.24, "rev-vdW-DF2": -1.73, "optB88-vdW": -1.95, "spread": "0.51 eV (23%)"}, "vibrations": "calculated", "notes_on_the_results": {"doubts": ["No barrier was found on the path to its product, so its rate is an upper limit."]}}, "log10_rate_of_the_fastest_reaction_per_site_per_second": {"r²SCAN+rVV10": [5.3, 5.3, 5.2], "rev-vdW-DF2": [5.3, 4.8, 2.3], "optB88-vdW": [5.3, 5.3, 4.0], "spread": [0.0, 0.5, 2.9]}, "other_reactions": [{"equation": "EtI → C₂H₄I* + H*, by C–H scission, with the H going to the face's N", "doubts": ["Some of these results are doubtful; see the notes after them."], "r²SCAN+rVV10": {"top_eV": 0.38, "reaction_energy_eV": 0.12}, "notes_on_the_results": {"doubts": ["At 250 °C its product mostly falls back.", "Another proposed path, which might be lower, came to nothing in DFT."]}}]}, "SiO₂": {"cell": "1.45 nm², 101 atoms before the gas, 1×1 k-points and 540 eV", "whole_molecule": {"held_by": "1 hydrogen bond between its I and the face's H", "shortest_distances_Å": {"its I to the face's H": 2.71}, "bader_charge_of_the_bound_molecule_e": 0.06, "binding_energy_eV": {"r²SCAN+rVV10": -0.75, "rev-vdW-DF2": -0.73, "optB88-vdW": -0.93, "HSE06-D3(BJ)": -0.88, "ωB97M-V": -0.76, "spread": "0.20 eV (27%)"}, "vibrations": "calculated", "desorption": {"log10_prefactor_per_second_at_250_C": 16.2, "log10_rate_constant_per_second": {"r²SCAN+rVV10": [8.6, 10.1, 11.1], "rev-vdW-DF2": [8.9, 10.3, 11.3], "optB88-vdW": [6.5, 8.4, 9.6], "HSE06-D3(BJ)": [7.0, 8.8, 10.0], "ωB97M-V": [8.5, 10.0, 11.0], "spread": [2.4, 1.9, 1.7]}}}, "fastest_reaction_by_r²SCAN+rVV10_at_250_C": {"equation": "O–H* + EtI → O–C₂H₅* + HI", "sort": "exchange of its I with the face's O–H", "lengths_at_its_top_Å": {"O–H, parting": 0.99, "C–I, parting": 3.26, "H–I, forming": 2.37, "C–O, forming": 2.37}, "barrier_eV": {"r²SCAN+rVV10": 2.0, "rev-vdW-DF2": 1.96, "optB88-vdW": 1.98, "HSE06-D3(BJ)": 2.22, "spread": "0.26 eV (13%)"}, "top_eV": {"r²SCAN+rVV10": 1.26, "rev-vdW-DF2": 1.24, "optB88-vdW": 1.05, "HSE06-D3(BJ)": 1.34, "spread": "0.29 eV (23%)"}, "reaction_energy_with_the_by_product_in_the_gas_eV": {"r²SCAN+rVV10": 0.35, "rev-vdW-DF2": 0.32, "optB88-vdW": 0.27, "HSE06-D3(BJ)": 0.33, "spread": "0.08 eV (23%)"}, "desorption_barrier_of_the_by_product_eV": {"r²SCAN+rVV10": 0.52, "rev-vdW-DF2": 0.5, "optB88-vdW": 0.58, "HSE06-D3(BJ)": 0.61, "spread": "0.11 eV (21%)"}, "vibrations": "calculated", "log10_prefactor_per_second_at_250_C": 12.9}, "log10_rate_of_the_fastest_reaction_per_site_per_second": {"r²SCAN+rVV10": [-13.6, -10.7, -8.7], "rev-vdW-DF2": [-13.3, -10.5, -8.5], "optB88-vdW": [-11.2, -8.7, -7.0], "HSE06-D3(BJ)": [-14.5, -11.4, -9.3], "spread": [3.3, 2.7, 2.3]}}}, "inhibitor_layers": {"TiN(100)": {"form": "a layer of C₂H₅ and I from EtI, held by C–Ti bonds (EtI → C₂H₅* + I*)", "doubts": ["Some of these results are doubtful; see the notes after them."], "molecules_in_the_cell": 3, "molecules_per_nm2": 1.7, "height_Å": 3.8, "bonds_to_the_face_of_its_largest_fragment": {"C–Ti": {"for_each_molecule": 1.0, "mean_Å": 2.13}}, "share_of_the_face_hidden_from_above": 0.53, "widest_opening_from_above_Å": 5.0, "widest_opening_with_one_missing_Å": 8.2, "energy_of_adding_the_first_eV": {"r²SCAN+rVV10": -2.29, "rev-vdW-DF2": -1.78, "optB88-vdW": -1.99, "spread": "0.51 eV (22%)"}, "loss_by_heat": {"equation": "C₂H₅* → C₂H₄ + H*", "doubts": ["Some of these results are doubtful; see the notes after them."], "top_eV": {"r²SCAN+rVV10": 1.34, "rev-vdW-DF2": 1.21, "optB88-vdW": 1.2, "spread": "0.14 eV (10%)"}, "reaction_energy_with_the_by_product_in_the_gas_eV": {"r²SCAN+rVV10": 1.78, "rev-vdW-DF2": 1.58, "optB88-vdW": 1.63, "spread": "0.20 eV (11%)"}, "vibrations": "calculated", "log10_rate_per_molecule_per_second": {"r²SCAN+rVV10": [-2.4, 1.0, 3.1], "rev-vdW-DF2": [-0.3, 2.5, 4.2], "optB88-vdW": [-0.7, 2.3, 4.2], "spread": [2.1, 1.5, 1.1]}, "notes_on_the_results": {"doubts": ["The layer is crowded, in that its weakest molecule gains 0.3 eV less than a lone one in r²SCAN+rVV10. Any one molecule's loss can relieve that, so a fast loss may only thin the layer."]}}, "loss_by_H₂": {"equation": "C₂H₅* + H₂ → C₂H₆ + H*", "doubts": ["Some of these results are doubtful; see the notes after them."], "top_eV": {"r²SCAN+rVV10": 0.41, "rev-vdW-DF2": 0.43, "optB88-vdW": 0.5, "spread": "0.09 eV (22%)"}, "reaction_energy_with_the_by_product_in_the_gas_eV": {"r²SCAN+rVV10": -0.04, "rev-vdW-DF2": -0.06, "optB88-vdW": 0.03, "spread": "0.09 eV"}, "vibrations": "calculated", "log10_rate_per_molecule_per_second": {"r²SCAN+rVV10": [-2.2, -1.2, -0.5], "rev-vdW-DF2": [-2.4, -1.4, -0.6], "optB88-vdW": [-3.2, -2.0, -1.2], "spread": [1.0, 0.8, 0.7]}, "notes_on_the_results": {"doubts": ["The layer is crowded, in that its weakest molecule gains 0.3 eV less than a lone one in r²SCAN+rVV10. Any one molecule's loss can relieve that, so a fast loss may only thin the layer."]}}, "notes_on_the_results": {"doubts": ["The program warned of the cell with 1 molecule (density in vacuum).", "The program warned of the cell with 2 molecules (density in vacuum).", "The program warned of the cell with 3 molecules (density in vacuum).", "The program warned of the cell with 4 molecules (density in vacuum)."]}}, "SiO₂": {"no_layer": "No layer was built, since by r²SCAN+rVV10 the whole molecule leaves within a second even at 100 °C, and no reaction that was found would leave a lasting product within an hour at 1 kPa and up to 400 °C."}}, "precursor_on_a_full_layer": {"TiN(100)": {"note": "These take the layer as given, though r²SCAN+rVV10 doesn't show it to stay at 250 or 350 °C.", "cell": "1.78 nm², with 184 atoms in the slab and its layer, 2×2 k-points and a cutoff of 540 eV", "not_searched": ["No attack on the inhibitor was searched, since none of the usual sorts suits it and this precursor.", "The clean face's reaction Ru(tmm)(CO)₃ → C₇H₅O₃Ru* + H*, by C–H scission, with the H going to the face's N wasn't searched here.", "The clean face's reaction Ru(tmm)(CO)₃ → RuC₇H₆O₃*, with new covalent bonds wasn't searched here."], "whole_molecule": {"held_by": "bonding of its O to the face's Ti", "shortest_distances_Å": {"its O to the face's Ti": 2.38}, "height_of_its_Ru_above_the_undisturbed_layer's_highest_heavy_atom_Å": 1.0, "bader_charge_of_the_bound_molecule_e": -0.07, "binding_energy_eV": {"r²SCAN+rVV10": -1.4, "rev-vdW-DF2": -1.07, "optB88-vdW": -1.35, "spread": "0.33 eV (24%)"}, "vibrations": "estimated", "desorption": {"log10_prefactor_per_second_at_250_C": 17.7, "log10_rate_constant_per_second": {"r²SCAN+rVV10": [2.0, 5.0, 7.0], "rev-vdW-DF2": [6.0, 8.2, 9.7], "optB88-vdW": [2.6, 5.5, 7.5], "spread": [4.0, 3.2, 2.7]}}}, "fastest_reaction_by_r²SCAN+rVV10_at_250_C": {"equation": "Ru(tmm)(CO)₃ → Ru(tmm)(CO)₂* + CO*", "doubts": ["Some of these results are doubtful; see the notes after them."], "sort": "scission of its Ru–CO bond", "lengths_at_its_top_Å": {"Ru–C, parting": 2.42}, "barrier_eV": {"r²SCAN+rVV10": 1.2, "rev-vdW-DF2": 1.1, "optB88-vdW": 1.07, "spread": "0.13 eV (11%)"}, "top_eV": {"r²SCAN+rVV10": -0.21, "rev-vdW-DF2": 0.03, "optB88-vdW": -0.28, "spread": "0.31 eV (148%)"}, "reaction_energy_eV": {"r²SCAN+rVV10": -1.41, "rev-vdW-DF2": -1.11, "optB88-vdW": -1.36, "spread": "0.30 eV (21%)"}, "vibrations": "estimated", "log10_prefactor_per_second_at_250_C": 11.9, "notes_on_the_results": {"doubts": ["By r²SCAN+rVV10 at 250 °C its product mostly falls back, so its rate rests on the assumed further step, and would be higher if that is quicker.", "Its saddle wasn't followed down to the reactants and the products."]}}}}, "precursor_on_a_layer_with_one_molecule_missing": {"TiN(100)": {"note": "These take the layer as given, though r²SCAN+rVV10 doesn't show it to stay at 250 or 350 °C.", "cell": "1.78 nm², with 176 atoms in the slab and its layer, 2×2 k-points and a cutoff of 540 eV", "not_searched": ["No attack on the inhibitor was searched, since none of the usual sorts suits it and this precursor.", "The clean face's reaction Ru(tmm)(CO)₃ → C₇H₅O₃Ru* + H*, by C–H scission, with the H going to the face's N wasn't searched here.", "The clean face's reaction Ru(tmm)(CO)₃ → RuC₇H₆O₃*, with new covalent bonds wasn't searched here."], "whole_molecule": {"held_by": "bonding of its O to the face's Ti", "shortest_distances_Å": {"its O to the face's Ti": 2.45}, "height_of_its_Ru_above_the_undisturbed_layer's_highest_heavy_atom_Å": 0.8, "bader_charge_of_the_bound_molecule_e": -0.09, "binding_energy_eV": {"r²SCAN+rVV10": -1.16, "rev-vdW-DF2": -0.88, "optB88-vdW": -1.14, "spread": "0.28 eV (24%)"}, "vibrations": "estimated", "desorption": {"log10_prefactor_per_second_at_250_C": 17.8, "log10_rate_constant_per_second": {"r²SCAN+rVV10": [4.9, 7.4, 9.1], "rev-vdW-DF2": [8.3, 10.1, 11.3], "optB88-vdW": [5.1, 7.6, 9.2], "spread": [3.4, 2.7, 2.2]}}}, "fastest_reaction_by_r²SCAN+rVV10_at_250_C": {"equation": "Ru(tmm)(CO)₃ → Ru(tmm)(CO)₂* + CO*", "doubts": ["Some of these results are doubtful; see the notes after them."], "sort": "scission of its Ru–CO bond", "lengths_at_its_top_Å": {"Ru–C, parting": 2.5}, "barrier_eV": {"r²SCAN+rVV10": 0.7, "rev-vdW-DF2": 0.71, "optB88-vdW": 0.68, "spread": "0.03 eV (4%)"}, "top_eV": {"r²SCAN+rVV10": -0.46, "rev-vdW-DF2": -0.17, "optB88-vdW": -0.46, "spread": "0.29 eV (63%)"}, "reaction_energy_eV": {"r²SCAN+rVV10": -1.64, "rev-vdW-DF2": -1.37, "optB88-vdW": -1.6, "spread": "0.27 eV (16%)"}, "vibrations": "estimated", "log10_prefactor_per_second_at_250_C": 12.4, "notes_on_the_results": {"doubts": ["By r²SCAN+rVV10 at 250 °C its product mostly falls back, so its rate rests on the assumed further step, and would be higher if that is quicker, as when its parts move apart on the metal or one of them desorbs.", "Its saddle wasn't followed down to the reactants and the products."]}}, "notes_on_the_results": {"doubts": ["The precursor binds less strongly here than on the full layer. That layer's pose was tried here too, less the missing molecule, and did worse than there."]}}}, "comparison": {"about": "These are calculated steps on ideal slabs, and no forecast of whether or where a film grows, even where the methods agree. A rule that we built on such steps called 22 of 50 published cases of selective deposition rightly (44%), where always saying “no selectivity” gets 25. What follows comes from the same states as the rates above. The precursor's uptake is how often an empty site gains it for at least a second. Where the bound molecule stays that long, every collision is assumed to count, less any that a calculated saddle before that state turns back. Otherwise it's the collisions times the chance of its likeliest reaction that leaves its central atom there. It has a range where a product can fall back or carry that atom off, or where the whole molecule, if it ignored its neighbours, would fill most sites but leaves within a second, as the further step that uses that state up takes a second or no time. Where r²SCAN+rVV10 has a by-product leave within that second, its calculated exit is the further step, and gives no range. By our own criterion the inhibitor stays where a lone molecule takes the layer's form within 100 s at 100 Pa, and then can't return to the gas within a second. A form that loses an H to a metal, or an acidic one to a bare metallic nitride's N or a metal's adsorbed O (whose hop to the metal is assumed), stays instead unless it's over 0.2 eV uphill in free energy, with that H adsorbed or gone as H₂ at 0.1 Pa, and always where we lack the H's energy. The layer is then taken to be complete, unless heat removes one of its molecules, or takes one over the top of a scission on a metal (other than a β hydrogen's), within a second, which may only thin it, and the precursor then has no rate. Nor has it where a form that wouldn't last crosses such a top, or loses one of two fragments other than H, sooner than it returns to the gas. Otherwise, where no form stays the surface is taken to be clean, though a few molecules may still break there, and where only another form does, whose layer wasn't calculated, the precursor has no rate. A layer is full by our own cut-off on what a further molecule gains, and a missing molecule's site is as it was before the inhibitor came. Further bonds, cross-links and reactions of a molecule's leftover ligands are left out, and only a few sorts of loss were searched. A form that has given off a by-product is assumed not to return, though on a hydroxylated oxide it might, by taking a neighbouring OH's proton.", "the_inhibitor's_fate": {"TiN(100)": {"r²SCAN+rVV10": ["stays", "thins or decomposes", "thins or decomposes"], "rev-vdW-DF2": ["stays", "thins or decomposes", "thins or decomposes"], "optB88-vdW": ["stays", "thins or decomposes", "thins or decomposes"]}, "SiO₂": {"r²SCAN+rVV10": ["reacts too slowly to stay", "reacts too slowly to stay", "reacts too slowly to stay"], "rev-vdW-DF2": ["reacts too slowly to stay", "reacts too slowly to stay", "reacts too slowly to stay"], "optB88-vdW": ["reacts too slowly to stay", "reacts too slowly to stay", "reacts too slowly to stay"], "HSE06-D3(BJ)": ["reacts too slowly to stay", "reacts too slowly to stay", "reacts too slowly to stay"]}}, "log10_of_the_precursor's_uptake_on_TiN(100)_over_that_on_SiO₂": {"without the inhibitor": {"r²SCAN+rVV10": [7.6, "6.8 to 8.0", "3.2 to 9.5"], "rev-vdW-DF2": ["5.3 to 7.1", "2.6 to 7.3", "0.3 to 8.0"], "optB88-vdW": [4.2, "1.8 to 5.7", "-0.4 to 6.8"], "spread": [3.4, 5.0, 3.6]}}, "at_250_C": {"the inhibitor": "By r²SCAN+rVV10, on TiN(100) the inhibitor thins or decomposes, and on SiO₂ it reacts too slowly to stay. On TiN(100) heat removes a better-held molecule of the layer in about 10^-1 s (C₂H₅* → C₂H₄ + H*, +1.8 eV), which may only thin it, as it's crowded. What that leaves can differ from the calculated gap. On TiN(100) H₂ removes a better-held molecule of the layer in about 10^1 s (C₂H₅* + H₂ → C₂H₆ + H*, +0.0 eV), which may only thin it, as it's crowded. What that leaves can differ from the calculated gap.", "without the inhibitor": "By r²SCAN+rVV10, on TiN(100) the precursor is taken up by reacting (Ru(tmm)(CO)₃ → Ru(tmm)(CO)₂* + CO*), at about 10^3 s⁻¹, or at about 10^4 s⁻¹ if the product of another path (Ru(tmm)(CO)₃ → RuC₇H₆O₃*, with new covalent bonds), which can fall back, is used up at once. On SiO₂ the precursor is taken up by reacting (O–H* + Ru(tmm)(CO)₃ → O–Ru(CO)₃(tmm·H)*), at about 10^-4 s⁻¹. Its calculated uptake is at least tenfold faster on TiN(100) by all 3 methods."}}, "run_times": {"about": "Measured hours of all the calculations that this pair draws on, most of which other records share. A card is a GPU.", "programs": ["dft", "dft", "PET-MAD-S 1.6.0", "dft-python", "simple-dftd3 1.7"], "r²SCAN+rVV10": {"core_hours": 2007.69, "card_hours": 0.23}, "rev-vdW-DF2": {"core_hours": 128.77}, "optB88-vdW": {"core_hours": 142.0}, "HSE06-D3(BJ)": {"core_hours": 5.47, "card_hours": 0.05}, "ωB97M-V": {"core_hours": 6.76, "card_hours": 0.12}, "searches, and other runs": {"core_hours": 420.15, "card_hours": 0.24}}}